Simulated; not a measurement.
{"formula": "Na8Ga2O7", "space_group": "P2_1/c", "property": "refractive index and optical absorption", "method": {"name": "r²SCAN by independent particles, moved to HSE06's gap, without excitons, local fields, phonons or spin–orbit coupling", "program": "dft", "known_error": "In our tests on 54 crystals with direct gaps over 1.2 eV, it missed the refractive index measured below the gap by 3% on average, while Abbe numbers were about a quarter too high, and absorption near the edge was often only half the measured."}, "notes": ["The onsets share the error of HSE06's gap. In our tests on 31 oxides and halides of Zn, Cd, Ga, In, Ge, Sn or Sb, HSE06's gap was nearly always narrower than the measured one, by 0.55 eV on average.", "The remaining notes are on the crystal's structure and ground state.", "The gap in r²SCAN is typically 20 to 30% too narrow, by our tests."], "structure": {"cell": {"a": 8.611, "b": 10.914, "c": 9.969, "beta": 107.69}, "sites": [["Na", "4e", -0.0002, 0.2321, 0.1277], ["Na", "4e", 0.0687, 0.0281, 0.6434], ["Na", "4e", 0.1596, 0.5039, 0.4828], ["Na", "4e", 0.2132, 0.2502, 0.9294], ["Na", "4e", 0.2435, 0.5539, 0.7904], ["Na", "4e", 0.3824, 0.026, 0.5781], ["Na", "4e", 0.3946, 0.7402, 0.4679], ["Na", "4e", 0.4139, 0.0381, 0.8566], ["Ga", "4e", 0.1927, 0.7158, 0.154], ["Ga", "4e", 0.4068, 0.2026, 0.226], ["O", "4e", 0.0446, 0.6526, 0.6073], ["O", "4e", 0.1729, 0.616, 0.9976], ["O", "4e", 0.1784, 0.6184, 0.3013], ["O", "4e", 0.2503, 0.1757, 0.6834], ["O", "4e", 0.3979, 0.1115, 0.379], ["O", "4e", 0.394, 0.1106, 0.0675], ["O", "4e", 0.3971, 0.7021, 0.7175]], "relaxed_in": "r²SCAN", "starting_structure": "a measured one from the Crystallography Open Database"}, "values": {"refractive_index_at_long_wavelengths": 1.64, "electronic_permittivity": 2.69, "refractive_index_at_589_nm": 1.68, "refractive_index_at_589_nm_by_polarisation": {"at 7° from a": 1.67, "along b": 1.67, "nearly perpendicular to the ab plane": 1.68}, "birefringence_at_long_wavelengths": 0.014, "birefringence_at_589_nm": 0.014, "abbe_number": 25, "onset_of_direct_absorption_at_1_per_μm_eV": 4.01, "onset_above_band_gap_eV": 0.03, "onset_of_direct_absorption_at_10_per_μm_eV": 4.51, "direct_absorption_at_589_nm_per_μm": 0, "efficiency_of_an_ideal_solar_cell_0.5_μm_thick_by_direct_absorption_percent": 0.0}, "ground_state": {"method": "r²SCAN", "program": "dft", "energy_above_hull_meV_per_atom": 0, "magnetic_order": "none"}, "notes_on_the_results": {"notes": ["Every transition is moved up by 0.98 eV, which makes the least direct gap 3.98 eV, as in HSE06. That is also its band gap.", "The transition across r²SCAN's least direct gap, at Γ, is allowed: its Kane energy 2|p|²/m is 1.92 eV, as a mean over polarisations. That is summed over the 3 transitions within about 0.03 eV of the lowest. Another strong transition lies only 0.06 eV higher, and isn't counted.", "The polarisations' onsets lie close together: their spread, from where one reaches 1 per μm to where all do, is 0.04 eV.", "Up to 11 eV, the mean ε₂, smoothed by 0.1 eV, has a peak of 2.0 at 8.5 eV."]}, "run_times": {"this_property": ["HSE06 single point with band energies (68 atoms, 12 k-points, bands at 7 k-points): 99 s on 32 vCPUs (Intel Xeon).", "r²SCAN single point with independent-particle optics (68 atoms, 24 k-points, 474 bands, k·p interpolation between the k-points): 2.2 min on 16 vCPUs (Intel Xeon).", "r²SCAN single point with independent-particle optics (68 atoms, 24 k-points, 1 k-point for the optics, 103 empty bands): 95 s on 16 vCPUs (Intel Xeon).", "Together these used 1.9 vCPU-hours."]}}